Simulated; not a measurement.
{"formula": "C4H12CuN8", "space_group": "P-1", "property": "effective masses", "method": {"name": "r²SCAN+rVV10 without spin–orbit coupling or phonons, as the bare bands' conductivity masses, averaged over each edge's carriers at 300 K", "program": "The DFT code and BoltzTraP2 26.3.1"}, "notes": ["A carrier's mass is the harmonic mean over directions.", "The distance to the next band is the least at one k-point, among the states within 0.1 eV of the edge.", "The moments are held in their order, which a real crystal may have lost at 300 K. Another order, even of nearly the same energy, can halve or double a heavy mass.", "Values are capped at 50 mₑ. A heavier mass is only rough, and the interpolation's noise can make it far too light.", "The remaining notes are on the crystal's structure and ground state.", "r²SCAN makes azides too stable beside N₂. So an azide can seem stable though the real one would release energy by giving off N₂.", "Without a U, the gap in r²SCAN+rVV10 of a compound with moments on an open d shell can be several times too narrow.", "r²SCAN+rVV10 can choose the wrong magnetic order, or give one to a crystal that really has none."], "caution": "Some of these results are doubtful; see the notes after them.", "structure": {"cell": {"a": 6.665, "b": 7.089, "c": 9.967, "alpha": 109.15, "beta": 93.19, "gamma": 101.29}, "sites": [["Cu", "2i", 0.1898, 0.1986, 0.0607], ["C", "2i", 0.1341, 0.2347, 0.363], ["C", "2i", 0.1409, 0.5615, 0.3101], ["C", "2i", 0.2189, 0.4651, 0.4116], ["C", "2i", 0.4426, 0.118, 0.2845], ["N", "2i", 0.1098, 0.2628, 0.8835], ["N", "2i", 0.1769, 0.9084, 0.9346], ["N", "2i", 0.2241, 0.2619, 0.7955], ["N", "2i", 0.2256, 0.4974, 0.1734], ["N", "2i", 0.229, 0.1209, 0.2403], ["N", "2i", 0.2997, 0.8141, 0.9527], ["N", "2i", 0.3301, 0.2638, 0.7073], ["N", "2i", 0.4175, 0.7184, 0.9656], ["H", "2i", 0.0273, 0.4851, 0.7126], ["H", "2i", 0.032, 0.8027, 0.6712], ["H", "2i", 0.1614, 0.1805, 0.4522], ["H", "2i", 0.1409, 0.9738, 0.2019], ["H", "2i", 0.1752, 0.5351, 0.5174], ["H", "2i", 0.1823, 0.7294, 0.3594], ["H", "2i", 0.1624, 0.5558, 0.105], ["H", "2i", 0.3811, 0.5597, 0.1905], ["H", "2i", 0.3875, 0.5018, 0.4248], ["H", "2i", 0.453, 0.0821, 0.3832], ["H", "2i", 0.4562, 0.7328, 0.6974], ["H", "2i", 0.4953, 0.0028, 0.2012]], "relaxed_in": "r²SCAN+rVV10", "starting_structure": "a measured one from the Crystallography Open Database"}, "values": {"electron_mass_mₑ": "over 50", "electron_masses_by_direction_mₑ": {"at 11° from [1−10]": "over 50", "at 11° from the normal to the ab plane": "over 50", "at 4° from [110]": "over 50"}, "electron_density_of_states_mass_mₑ": 18, "effective_density_of_conduction_states_at_300_K_per_cm3": 1.9e+21, "distance_to_the_next_conduction_band_of_its_spin_eV": 0.04, "hole_mass_mₑ": 23, "hole_masses_by_direction_mₑ": {"at 11° from a": 11, "at 18° from c": 29, "at 16° from the normal to the ac plane": "over 50"}, "hole_density_of_states_mass_mₑ": 9.2, "effective_density_of_valence_states_at_300_K_per_cm3": 7e+20, "distance_to_the_next_valence_band_of_its_spin_eV": 0.07}, "ground_state": {"method": "r²SCAN+rVV10", "program": "dft", "energy_above_hull_meV_per_atom": 261, "magnetic_order": "antiferromagnetic"}, "notes_on_the_results": {"notes": ["Electrons: 210 mₑ at 11° from [1−10], 550 at 11° from the normal to the ab plane and 1900 at 4° from [110], with a harmonic mean of 430. Their density-of-states mass, with all bands and valleys, is 18.2 mₑ. At the edge's own wavevector, the next band of its spin lies 0.08 eV higher. Among the states within 0.1 eV of the edge, that vertical distance falls to about 0.04 eV.", "Holes: 11.0 mₑ at 11° from a, 29.4 at 18° from c and 120 at 16° from the normal to the ac plane, with a harmonic mean of 22.5. Their density-of-states mass, with all bands and valleys, is 9.20 mₑ. At the edge's own wavevector, the next band of its spin lies 0.16 eV lower. Among the states within 0.1 eV of the edge, that vertical distance falls to about 0.07 eV.", "The gap of these bands, 1.29 eV, is well under HSE06's, 3.03, but HSE06 can overstate the gaps of such compounds, so either may be the nearer.", "The magnetic cell is twice as large as the crystal's primitive cell. That folds the bands, so the next band can be the same one, brought from another wavevector.", "The remaining notes are on the crystal's structure and ground state.", "The crystal's relaxation moved far from the starting structure.", "Its volume ends 8% smaller than in the measured structure from which it began. The calculation leaves out thermal and zero-point expansion."], "on_the_method": {"known_error": "We have no test on magnets or on crystals of molecules or on bands as narrow as its electrons' and holes', whose masses depend strongly on the functional, and whose real carriers often hop as small polarons."}}, "run_times": {"this_property": ["r²SCAN+rVV10 single point with band energies, 6 runs (100 atoms, 60 k-points, spin-polarised): from 57 s (bands at 1 k-point) to 5.3 min (bands at 320 k-points) on 16 vCPUs (AMD EPYC), summing to 20 min.", "BoltzTraP2, band interpolation and Boltzmann transport (100 atoms, 12 bands, 322 irreducible k-points): 4 s on 4 vCPUs (AMD EPYC).", "Together these used 5.3 vCPU-hours."]}}